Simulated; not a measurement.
{"formula": "La2Cu2O5", "space_group": "P4_2/m", "property": "lattice thermal conductivity", "of": {"temperature_K": 600}, "method": {"name": "the phonons' Boltzmann equation with three-phonon, four-phonon and isotope scattering but none by spins, and wave-like tunnelling between branches, on forces from r²SCAN", "program": "The DFT code, phono3py 4.13 and FourPhonon 1.3, with our own scripts for the force constants", "known_error": "In our test of r²SCAN near 300 K on 7 crystals with such strongly damped phonons, it was typically a factor of 1.4 from the measured value, and mostly too low. None of those was a metal or a magnet, or held hydrogen."}, "notes": ["The crystal is taken as perfectly ordered, and any mixing of its elements on one kind of site, as in a solid solution, would usually lower the conductivity, and greatly if their masses differ widely.", "The conductivity is a mean over directions, for the perfect lattice as it is at 0 K, whether or not that survives to this temperature.", "The force constants were fitted to the forces in 40 randomly displaced supercells, with Born charges found by perturbation theory with PBEsol+U, on the crystal as relaxed in that, with a U of 7 eV on Cu.", "The strongest bonds set the cubic forces' share, which says little of a loosely held atom.", "The carriers' medians are weighted by the heat that each mode carries, and that of the free path needn't be the product of the other two. These medians follow whichever modes still carry the heat, so more scattering can raise them.", "Branches are counted from the lowest at each wavevector.", "The phonons' mesh has 441 wavevectors, and a listed mode's share of the heat is that of all its equivalent wavevectors together. The modes nearest Γ also stand for the longer waves that the mesh misses, so their shares, and those of the lowest frequencies, depend on the mesh.", "Tunnelling between branches is in the conductivity, and is left out of the shares of the heat and of the medians.", "The heat capacity and the diffusivity too are the vibrations' alone.", "Wavevectors q are in the reciprocal axes of the conventional cell.", "The remaining notes are on the crystal's structure and ground state.", "r²SCAN can choose the wrong magnetic order, or give one to a crystal that really has none."], "caution": "Some of these results are doubtful; see the notes after them.", "structure": {"cell": {"a": 6.639, "c": 5.548}, "sites": [["La", "4j", 0.1085, 0.268, 0], ["Cu", "4j", 0.4133, 0.6815, 0], ["O", "2e", 0, 0, 0.25], ["O", "8k", 0.2154, 0.5935, 0.2423]], "relaxed_in": "r²SCAN", "starting_structure": "a calculated one from the Alexandria database"}, "values": {"conductivity_W_per_m_K": 3.4, "conductivity_by_axis_W_per_m_K": {"a": 3.3, "b": 3.3, "c": 3.7}, "isotopically_pure_conductivity_W_per_m_K": 3.4, "conductivity_in_100_nm_grains_W_per_m_K": 2.7, "conductivity_by_axis_within_one_100_nm_grain_W_per_m_K": {"a": 2.5, "b": 2.5, "c": 3.0}, "frequency_below_which_heat_is_carried_in_100_nm_grains_cm-1": {"50%": 65, "90%": 310}, "percent_of_heat_by_the_lowest_three_branches_in_100_nm_grains": 65, "lattice_thermal_diffusivity_mm2_per_s": 1.2, "isochoric_heat_capacity_MJ_per_m3_K": 2.91, "heat_carriers": {"median_free_path_nm": 24, "median_speed_km_per_s": 3.3, "median_lifetime_ps": 7.1, "percent_of_heat_capacity_that_carries_half_the_heat": 0.56}, "frequency_below_which_heat_is_carried_cm-1": {"50%": 55, "90%": 230}, "percent_of_heat_by_frequency_cm-1": {"0 to 50": 44, "50 to 100": 34, "100 to 150": 6, "150 to 200": 3, "200 to 250": 2, "250 to 300": 2, "300 to 350": 3, "350 to 400": 2, "over 400": 3}, "percent_of_heat_by_branch": {"1": 19, "2": 31, "3": 23, "4": 2, "5": 3, "6": 1, "7 to 54": 20}, "modes_that_carry_the_most_heat": [{"branch": 3, "at": "q = (1/7, 0, 0)", "equivalent_wavevectors": 4, "frequency_cm-1": 41, "speed_km_per_s": 5.8, "lifetime_ps": 17, "percent_of_heat": 5.8}, {"branch": 2, "at": "q = (1/7, 0, 0)", "equivalent_wavevectors": 4, "frequency_cm-1": 21, "speed_km_per_s": 4.0, "lifetime_ps": 34, "percent_of_heat": 5.7}, {"branch": 2, "at": "q = (1/7, 0, 1/9)", "equivalent_wavevectors": 8, "frequency_cm-1": 36, "speed_km_per_s": 3.6, "lifetime_ps": 25, "percent_of_heat": 5.5}, {"branch": 3, "at": "q = (0, 0, 1/9)", "equivalent_wavevectors": 2, "frequency_cm-1": 45, "speed_km_per_s": 6.5, "lifetime_ps": 20, "percent_of_heat": 4.0}, {"branch": 1, "at": "q = (1/7, 0, 1/9)", "equivalent_wavevectors": 8, "frequency_cm-1": 26, "speed_km_per_s": 3.4, "lifetime_ps": 18, "percent_of_heat": 3.4}, {"branch": 3, "at": "q = (1/7, 0, 1/9)", "equivalent_wavevectors": 8, "frequency_cm-1": 53, "speed_km_per_s": 5.2, "lifetime_ps": 7.2, "percent_of_heat": 3.3}, {"branch": 2, "at": "q = (1/7, 1/7, 1/9)", "equivalent_wavevectors": 8, "frequency_cm-1": 43, "speed_km_per_s": 3.5, "lifetime_ps": 16, "percent_of_heat": 3.0}, {"branch": 3, "at": "q = (1/7, 1/7, 0)", "equivalent_wavevectors": 4, "frequency_cm-1": 58, "speed_km_per_s": 5.6, "lifetime_ps": 9.6, "percent_of_heat": 2.6}], "heat_capacity_weighted_anharmonic_linewidth_percent_of_frequency": 4.2, "cubic_forces_at_classical_thermal_displacements_percent_of_harmonic": 24, "four_phonon_percent_of_heat_carrying_phonons_scattering": 7, "tunnelling_percent_of_conductivity": 16}, "ground_state": {"method": "r²SCAN", "program": "dft", "energy_above_hull_meV_per_atom": 25, "magnetic_order": "antiferromagnetic"}, "notes_on_the_results": {"notes": ["The forces are those of the antiferromagnetic state that was calculated, at 0 K. Its spins then have less symmetry than the crystal, so the fit averages the force constants over their domains, and misses the harmonic forces by 1.6%. Heat that the spins carry is left out, and so is their scattering of phonons. That scattering would lower the lattice's part, above all where the spins are disordered. In our test at 300 K, MnF₂, MnO and MnTe, and NiO and Fe₂O₃ with a U, came out at 0.7 to 1.4 times their measured conductivities, but Cr₂O₃ at 3.4 times.", "The conductivity would be 6% higher without four-phonon scattering, and unchanged in the relaxation-time approximation.", "Our own correction for the longest sound waves, which phono3py's mesh samples poorly, gives 13% of the conductivity.", "The grains' walls are taken to scatter every phonon. The conductivity in grains includes 0.56 W/(m K) of tunnelling, which was calculated again with the walls' scattering added to the modes' widths. The values by axis within one grain include tunnelling.", "Tunnelling isn't calculated again for the mean values without four-phonon scattering and with one isotope of each element, but is held at 0.56 W/(m K).", "By the fitted force constants, the lowest optical mode at Γ is 98 cm⁻¹, moving the atoms mostly along c, with 74% of its kinetic energy on La, 16% on Cu and 10% on O; and the lowest mode of the waves that double the cell, at X, is 54 cm⁻¹, moving the atoms mostly along c, with 80% of its kinetic energy on La and 11% on O. A mode can be low because its atoms are heavy, so these shares needn't show which atom is held most loosely.", "At 600 K its phonons are strongly damped. Heat then also shifts their frequencies, which is left out, and can change the value by a third or more.", "A separate calculation of its harmonic spectrum, by frozen waves, found no imaginary mode at its own wavevectors.", "The remaining notes are on the crystal's structure and ground state.", "Another structure of this formula, a measured one (COD 2005541) in space group Pbam, lies 10 meV per atom below the crystal.", "Without a U, the gap in r²SCAN of a compound with moments on an open d shell can be several times too narrow."]}, "run_times": {"this_property": ["Drawing of randomly displaced supercells: 3 s on 4 vCPUs (AMD EPYC).", "r²SCAN single point, 44 runs (spin-polarised): from 38 s (108 atoms, 4 k-points) to 5.8 min (180 atoms, 9 k-points) on 16 vCPUs (AMD EPYC), summing to 76 min.", "PBEsol+U single point, 2 runs (36 atoms, 3×3×3 k-mesh, spin-polarised): 20 to 22 s each on 4 vCPUs (AMD EPYC).", "PBEsol+U single point (36 atoms, 96 k-points, spin-polarised): 27 s on 16 vCPUs (AMD EPYC).", "PBEsol+U search for the lowest filling of the orbitals (36 atoms, 2×2×2 k-mesh, spin-polarised, light settings): 20 s on 4 vCPUs (AMD EPYC).", "PBEsol+U relaxation (36 atoms, 3×3×3 k-mesh, spin-polarised, 6 steps): 25 s on 16 vCPUs (AMD EPYC).", "PBEsol+U single point with band energies, 2 runs (36 atoms, 96 k-points, spin-polarised): 32 s (bands at 13 k-points) and 63 s (bands at 45 k-points) on 16 vCPUs (AMD EPYC).", "PBEsol+U DFPT permittivity and Born charges with their ground state (36 atoms, 4×4×4 k-mesh, further k-points of its own for the field's response, spin-polarised): 2.5 min on 16 vCPUs (AMD EPYC).", "phono3py and FourPhonon, phonon Boltzmann transport with three-phonon scattering and randomly sampled four-phonon processes, after a fit of force constants to given forces (18 atoms, 441 three-phonon q-points): 5.5 min on 16 vCPUs (AMD EPYC).", "Together these used 23 vCPU-hours."]}}